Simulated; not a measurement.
{"formula": "Sr2ZrTiO6", "space_group": "I4/m", "property": "orbital make-up of the electronic states", "method": {"name": "r²SCAN, with Löwdin's projections of the states", "program": "our DFT code", "known_error": "In our tests on 61 crystals, our DFT code and VASP agreed within 0.05 eV on a centre and 1 point on a share nine times in ten, but another choice of orbitals often changes a share by 10 to 60% of itself, and typically moves a centre by 0.1 eV, or by 0.3 for an early metal's d and 0.7 for a metal's p."}, "notes": ["Our DFT code projects the states on free atoms' orbitals, made orthogonal by Löwdin's method, and our own script averages over energy, so counts and shares are approximate.", "A shell's centre is the mean energy of the middle 80% of its filled states, over all its element's atoms, and its marks are the means around their 10% and 90% points. Its count includes its share of the bonds, so a formally empty shell has one too.", "What a shell has below the lowest energy that is counted, as in the 2s bands of N, O and F, is left out, so its count can be short.", "Energies are from the valence-band top, and states are counted down to −12 eV. A shell may have gaps between its marks, so its centre is a mean and needn't be a level. Weight in a distant band can pull a mark far out, and the centre too.", "The shares of the highest filled and the lowest empty state are means over any states that are degenerate with them. Those within 0.3 eV can differ, since a flatter band nearby can outweigh that state.", "The rest of the states lies in shells that aren't named, such as most elements' outer s, or in no orbital, as between the atoms. Most metals' empty p shells aren't projected on, so their neighbours' counts and shares take in part of that weight.", "The empty d shell of Sr is projected on for the shares, and not for the counts.", "The d shell of Sr is wide enough to take in part of the neighbours' states, so its weight in the filled states can be too high.", "The remaining notes are on the crystal's structure and ground state.", "In a wide-gap oxide of Ti, V, Nb, Ta, Mo or W, the gap in r²SCAN is typically 0 to 15% below the measured edge of absorption, by our tests."], "structure": {"cell": {"a": 5.642, "c": 8.105}, "sites": [["Sr", "4d", 0, 0.5, 0.25], ["Zr", "2a", 0, 0, 0], ["Ti", "2b", 0, 0, 0.5], ["O", "4e", 0, 0, 0.2571], ["O", "8h", 0.2148, 0.3005, 0]], "relaxed_in": "r²SCAN", "starting_structure": "a calculated one from the Materials Project"}, "values": {"filled_shells": {"Zr 4d": {"electrons_per_atom": 1.8, "centre_eV": -2.94, "lower_mark_eV": -3.9, "upper_mark_eV": -1.4}, "Ti 3d": {"electrons_per_atom": 1.9, "centre_eV": -3.0, "lower_mark_eV": -3.8, "upper_mark_eV": -1.7}, "O 2p": {"electrons_per_atom": 5.1, "centre_eV": -1.89, "lower_mark_eV": -3.6, "upper_mark_eV": -0.4}}, "shares_within_0.3_eV_of_the_valence_band_top_percent": {"O 2p": 96, "Sr 4d": 2, "the rest": 1}, "shares_within_0.3_eV_of_the_conduction_band_bottom_percent": {"Ti 3d": 70, "Zr 4d": 22, "O 2p": 4, "Sr 4d": 3, "the rest": 1}, "shares_of_the_highest_filled_state_percent": {"O 2p": 97, "Sr 4d": 2, "the rest": 1}, "shares_of_the_lowest_empty_state_percent": {"Ti 3d": 65, "Zr 4d": 26, "Sr 4d": 4, "O 2p": 4}}, "ground_state": {"method": "r²SCAN", "program": "our DFT code", "energy_above_hull_meV_per_atom": 14, "magnetic_order": "none"}, "run_times": {"this_property": ["Our DFT code, r²SCAN single point with density of states, 2 runs (10 atoms, 6×6×6 k-mesh, 14×14×14 k-mesh for the density of states): 15 to 17 s each on 16 vCPUs (AMD EPYC).", "Of these, the runs added for the analysis of the shells (methods run: r²SCAN) used 4.0 vCPU-minutes.", "Of these, the runs added for the analysis of the band edges (methods run: r²SCAN) used 4.5 vCPU-minutes.", "A calculation may also rest on runs that weren't added for it."]}}